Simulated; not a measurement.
{"formula": "Ba2Bi3", "space_group": "Immm", "property": "Bader charges", "method": {"name": "r²SCAN+rVV10, with Bader's analysis of the density", "program": "our DFT code", "known_error": "In our tests on over 100 crystals, our DFT code's and VASP's mean charges of an element differed by 0.01 e in the median, and by about 0.3 e at most, in perchlorates, where our DFT code's match a calculation with all the electrons."}, "notes": ["Sites are numbered by element in the order of the structure's list, and are given only where an element's atoms differ by 0.05 e or more.", "A Bader charge is not an oxidation state: in a salt it's usually smaller, and in an alloy it also counts how the atoms share the space.", "Our own script averages the atoms' charges, and gives any maximum of the density on a bond between two like atoms of a non-metal or metalloid to those atoms.", "Electrons between the atoms, as in an electride, count as an atom's unless the density has a maximum there.", "The values leave out spin–orbit coupling."], "caution": "The crystal's structure or ground state is in some doubt; see the notes after the results.", "structure": {"cell": {"a": 4.79, "b": 7.908, "c": 10.165}, "sites": [["Ba", "4i", 0, 0, 0.2766], ["Bi", "2b", 0, 0.5, 0.5], ["Bi", "4g", 0, 0.2955, 0]], "relaxed_in": "r²SCAN+rVV10", "starting_structure": "a measured one from the Crystallography Open Database"}, "values": {"mean_charges_e": {"Ba": 1.25, "Bi": -0.83}, "charges_of_unlike_sites_e": {"Bi1": -0.55, "Bi2": -0.98}, "mean_basin_volumes_Å3": {"Ba": 30.5, "Bi": 43.9}}, "ground_state": {"method": "r²SCAN+rVV10", "program": "our DFT code", "energy_above_hull_meV_per_atom": 0, "magnetic_order": "none"}, "notes_on_the_results": {"notes": ["The remaining notes are on the crystal's structure and ground state.", "Learned potentials relaxed some other structures of this formula and put them higher, and DFT didn't calculate them, so one may still be lower."]}, "run_times": {"this_property": ["Our DFT code, r²SCAN+rVV10 single point with Bader charges (5 atoms, 540 k-points): 25 s on 4 vCPUs (Intel Xeon)."]}}